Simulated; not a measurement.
{"material": "amorphous Hf₅₇Al₃₇Zr₆ oxide", "family": "amorphous high-κ oxides", "design": {"base": "Hf", "second": "Al", "second_percent": 37, "third": "Zr", "third_percent": 6, "fourth": null, "fourth_percent": 0, "nitrogen": 0}, "nominal_atomic_percent": {"Al": 13.14, "Hf": 20.25, "O": 64.48, "Zr": 2.13}, "method": "One cell of this glass, which learned potentials quenched from the melt and DFT then relaxed. One cell's values scatter about the glass's. Springs kept the hot anions from pairing. So fast a quench leaves more disorder than a real glass has, and the composition may really crystallise or unmix. VASP then calculated the cells in r²SCAN+rVV10 at one k-point, without spin. A cell counts as relaxed if no force is over 0.15 eV/Å. A learned potential proposes how the ions follow a strain or a field, and directions in which it slides are pinned. That can leave one cell's modulus a fifth too high. The moduli are Voigt's averages, an upper bound. Neighbours are counted within 1.32 times the cation's usual distance to its three nearest anions, and their means are over the cations. The mean bond length averages each kind of bond's median. The formation energy is from the elements' crystals and molecules, whose runs had their own cutoff and k-meshes, with no correction. The electrons' responses are plain r²SCAN's. The spectrum is of independent electrons on a finer mesh, with the empty bands raised by HSE06's shift. Tauc's line is fitted where α is 30,000 to 200,000 per cm, and no gap is given where it ends well below the cells' lowest transitions. The index is at 633 nm, from ε∞ in a finite field, with that spectrum's dispersion.", "check_against_measurements": {"summary": "Against measurements on dense films and bulk glasses of oxides and oxynitrides, this method's mean error, and its root-mean-square error in a change, were: density 1% low and 5% (45 cases); Young's modulus 18% low and 21% (29 cases); index 1% high and 3% (34 cases); dielectric constant κ 3% low and 37% (76 cases); Tauc gap 13% low and 23% (31 cases, and 1 with no value). Over amorphous materials of all sorts, they were 1% high and 2% for 50 bond lengths, and 1% high and 13% for 53 coordination numbers. No formation energy or thermal conductivity was compared.", "properties": {"density": {"bar": "met", "least_change_taken_as_resolved": "12%"}, "Young's modulus": {"bar": "missed, with an error in a change of 21% (23% among films), against a bar of 11% and 64% for predicting no change", "least_change_taken_as_resolved": "26%"}, "refractive index": {"bar": "missed, with an error in a change of 4.1% among films, against a bar of 3.5% and 19% for predicting no change", "least_change_taken_as_resolved": "7%"}, "dielectric constant κ": {"bar": "missed, with an error in a change of 37% (45% among films), against a bar of 15% and 90% for predicting no change", "least_change_taken_as_resolved": "57%"}, "Tauc gap": {"bar": "missed, with an error in a change of 23%, against a bar of 9% and 39% for predicting no change", "least_change_taken_as_resolved": "26%"}, "mean bond length": {"bar": "missed, with an error in a change of 2.7% among films, against a bar of 2% and 22% for predicting no change", "least_change_taken_as_resolved": "4%"}, "mean coordination number": {"bar": "missed, with an error in a change of 13% (15% among films), against a bar of 10% and 69% for predicting no change", "least_change_taken_as_resolved": "17%"}}}, "atoms_in_the_cell": {"Al": 14, "Hf": 20, "O": 65, "Zr": 2}, "density_g_per_cm3": 7.331, "youngs_modulus_gpa": 158.059, "mean_coordination": 5.722, "mean_bond_length_angstrom": 2.013, "formation_energy_ev_per_atom": -3.535, "static_dielectric_constant": 18.676, "refractive_index": 1.978, "tauc_gap_ev": 5.592, "bulk_modulus_gpa": 142.764, "shear_modulus_gpa": 60.077, "electronic_dielectric_constant": 3.815, "hse06_gap_between_levels_at_gamma_ev": 5.452, "failures": [], "structure_from_the_learned_potential": {"cubic_cell_side_angstrom": 10.552, "positions_angstrom": {"Al": [[6.019, 2.062, 7.914], [9.319, 10.511, 5.979], [0.194, 5.682, 10.256], [0.332, 2.486, 0.397], [9.894, 5.017, 7.279], [2.46, 4.493, 7.108], [0.626, 5.036, 2.277], [8.703, 3.19, 9.009], [3.731, 10.457, 8.583], [4.747, 5.64, 0.955], [1.204, 6.032, 5.015], [2.989, 3.972, 4.518], [0.508, 1.804, 4.21], [9.499, 0.018, 2.28]], "Hf": [[3.571, 7.223, 9.147], [0.574, 8.377, 7.868], [1.05, 8.926, 4.059], [5.352, 2.371, 3.031], [6.793, 9.554, 1.554], [8.73, 10.52, 9.374], [1.139, 8.43, 0.512], [8.396, 3.151, 2.193], [0.619, 1.693, 7.743], [9.133, 7.054, 2.274], [4.005, 8.256, 2.333], [5.906, 5.096, 7.472], [6.542, 10.135, 4.76], [3.388, 3.218, 9.669], [3.199, 0.405, 0.817], [6.218, 8.474, 7.577], [7.466, 5.497, 10.453], [8.667, 7.243, 5.685], [6.195, 5.462, 3.707], [8.286, 3.103, 5.553]], "O": [[2.349, 0.593, 7.565], [4.145, 1.222, 9.758], [9.953, 9.021, 5.33], [7.681, 9.122, 6.149], [4.719, 8.99, 8.86], [7.992, 10.051, 3.226], [5.636, 9.112, 3.268], [2.808, 7.688, 3.843], [5.721, 5.536, 5.537], [10.418, 6.902, 4.054], [3.807, 4.22, 0.704], [6.508, 4.807, 1.556], [2.605, 8.327, 7.681], [0.262, 0.236, 3.476], [9.899, 1.783, 1.671], [9.908, 6.929, 7.355], [8.476, 10.414, 0.775], [0.72, 4.192, 0.714], [2.984, 5.651, 5.616], [5.12, 9.021, 5.86], [3.435, 7.159, 0.643], [9.179, 6.468, 0.19], [0.738, 6.593, 1.433], [4.738, 6.915, 7.432], [4.92, 0.773, 7.319], [2.457, 9.583, 9.929], [4.92, 6.489, 2.53], [10.095, 4.682, 8.979], [6.915, 1.741, 2.008], [8.767, 5.121, 5.865], [7.734, 6.871, 3.889], [7.971, 1.022, 5.53], [6.565, 3.2, 6.622], [8.437, 3.625, 0.213], [1.931, 1.876, 0.195], [3.38, 3.235, 6.173], [2.249, 9.419, 2.006], [7.248, 6.809, 7.229], [9.461, 3.061, 7.285], [3.861, 1.496, 2.261], [7.53, 4.608, 8.647], [3.219, 5.226, 8.553], [2.19, 2.277, 4.306], [0.135, 1.246, 5.852], [5.227, 1.161, 4.634], [5.553, 6.16, 9.928], [0.851, 4.883, 6.386], [7.562, 1.657, 8.764], [1.815, 3.181, 8.27], [9.386, 5.01, 2.459], [4.847, 9.664, 0.99], [9.621, 2.809, 3.969], [1.258, 7.011, 9.448], [7.373, 9.24, 9.024], [7.141, 3.617, 3.855], [9.956, 10.305, 7.658], [10.231, 8.844, 2.065], [1.37, 7.674, 5.829], [5.111, 3.413, 8.639], [10.054, 1.849, 9.487], [7.375, 7.716, 1.373], [10.355, 9.134, 9.744], [1.599, 4.823, 3.682], [2.528, 9.979, 5.059], [4.488, 4.073, 3.6]], "Zr": [[3.463, 7.725, 5.871], [3.407, 1.103, 5.749]]}}, "structure_relaxed_by_dft": {"cubic_cell_side_angstrom": 10.54, "positions_angstrom": {"Al": [[6.012, 2.079, 7.894], [9.284, 10.479, 5.976], [0.19, 5.671, 10.251], [0.333, 2.477, 0.395], [9.87, 5.016, 7.276], [2.44, 4.476, 7.12], [0.617, 5.023, 2.287], [8.699, 3.191, 8.998], [3.744, 10.457, 8.558], [4.724, 5.642, 0.969], [1.197, 6.025, 5.015], [2.986, 3.977, 4.526], [0.512, 1.795, 4.204], [9.485, 0.012, 2.284]], "Hf": [[3.565, 7.22, 9.158], [0.593, 8.367, 7.866], [1.061, 8.918, 4.047], [5.33, 2.387, 2.995], [6.783, 9.554, 1.548], [8.729, 10.515, 9.37], [1.131, 8.413, 0.519], [8.383, 3.142, 2.18], [0.611, 1.674, 7.724], [9.119, 7.052, 2.27], [4.003, 8.249, 2.338], [5.935, 5.096, 7.43], [6.525, 10.136, 4.761], [3.377, 3.226, 9.663], [3.198, 0.392, 0.805], [6.217, 8.467, 7.574], [7.445, 5.494, 10.448], [8.666, 7.247, 5.676], [6.206, 5.461, 3.691], [8.284, 3.096, 5.536]], "O": [[2.352, 0.575, 7.544], [4.145, 1.227, 9.74], [9.934, 9.011, 5.292], [7.69, 9.137, 6.162], [4.71, 8.982, 8.833], [7.984, 10.041, 3.231], [5.622, 9.124, 3.259], [2.819, 7.667, 3.852], [5.694, 5.602, 5.51], [10.416, 6.882, 4.043], [3.827, 4.19, 0.732], [6.502, 4.781, 1.567], [2.613, 8.29, 7.667], [0.274, 0.235, 3.459], [9.881, 1.771, 1.662], [9.902, 6.928, 7.349], [8.477, 10.392, 0.777], [0.715, 4.179, 0.721], [2.973, 5.63, 5.632], [5.128, 8.985, 5.847], [3.41, 7.128, 0.665], [9.163, 6.461, 0.185], [0.721, 6.577, 1.432], [4.744, 6.882, 7.458], [4.937, 0.768, 7.299], [2.464, 9.538, 9.908], [4.943, 6.5, 2.523], [10.094, 4.672, 8.971], [6.9, 1.731, 1.989], [8.742, 5.119, 5.863], [7.738, 6.874, 3.888], [7.954, 1.027, 5.529], [6.551, 3.216, 6.592], [8.426, 3.623, 0.207], [1.93, 1.864, 0.189], [3.374, 3.227, 6.179], [2.246, 9.4, 2.001], [7.252, 6.807, 7.219], [9.452, 3.056, 7.273], [3.841, 1.46, 2.273], [7.537, 4.612, 8.633], [3.156, 5.222, 8.585], [2.188, 2.287, 4.307], [0.118, 1.233, 5.836], [5.232, 1.181, 4.613], [5.535, 6.17, 9.943], [0.838, 4.877, 6.384], [7.552, 1.673, 8.745], [1.809, 3.154, 8.26], [9.361, 5.002, 2.449], [4.842, 9.638, 0.971], [9.618, 2.807, 3.957], [1.238, 7.009, 9.441], [7.355, 9.249, 9.025], [7.133, 3.61, 3.847], [9.95, 10.28, 7.645], [10.221, 8.829, 2.069], [1.368, 7.669, 5.821], [5.094, 3.429, 8.615], [10.042, 1.842, 9.474], [7.363, 7.706, 1.371], [10.35, 9.148, 9.743], [1.605, 4.822, 3.682], [2.524, 9.987, 5.03], [4.486, 4.085, 3.609]], "Zr": [[3.478, 7.681, 5.876], [3.412, 1.113, 5.727]]}}, "run_times": ["melt and quench on the learned potential PET-MAD-S 1.6 (with VASP's single points, to correct its pressure), 6 runs (96 to 104 atoms): 3,709 to 7,655 s each on 4 vCPUs (AMD EPYC, Intel Xeon).", "r²SCAN+rVV10 relaxation in VASP, 6 runs (96 to 104 atoms): 221 to 781 s each on 16 vCPUs (AMD EPYC, Intel Xeon).", "r²SCAN response to a field in VASP, 4 runs (96 to 104 atoms): 679 to 1,730 s each on 16 vCPUs (AMD EPYC, Intel Xeon).", "r²SCAN+rVV10 force constants in VASP, 4 runs (96 to 104 atoms): 613 to 805 s each on 16 vCPUs (AMD EPYC, Intel Xeon).", "r²SCAN+rVV10 elastic constants in VASP, 6 runs (96 to 104 atoms): 943 to 1,498 s each on 16 vCPUs (AMD EPYC).", "HSE06 levels in VASP, 4 runs (96 to 104 atoms): 176 to 244 s each on 16 vCPUs (AMD EPYC).", "r²SCAN optical spectrum in VASP, 4 runs (96 to 104 atoms): 468 to 826 s each on 16 vCPUs (AMD EPYC, Intel Xeon)."]}